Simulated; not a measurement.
{"formula": "Lu2WO6", "space_group": "P2_12_12_1", "property": "piezoelectric response", "method": {"name": "r²SCAN, from the Berry phases and stresses of strained cells, the Born charges and the vibrations at Γ, at 0 K", "program": "dft", "known_error": "In our tests of r²SCAN on three crystals like wurtzite, d₃₃ was 2 to 20% from the measured one, and a soft crystal's coefficients, or those whose electrons' and atoms' parts largely cancel, can be much further off."}, "notes": ["The coefficients are the independent ones of one domain, in Voigt's notation, with x along a and y in the plane of a and b. e is for a held strain, and d for a free crystal. Both change sign in the inverted crystal.", "The values leave out spin–orbit coupling.", "The remaining notes are on the crystal's structure and ground state.", "In a wide-gap oxide of Ti, V, Nb, Ta, Mo or W, the gap in r²SCAN is typically 0 to 15% below the measured edge of absorption, by our tests.", "With spin–orbit coupling a gap in r²SCAN is usually too narrow, so it needn't be nearer the real one than the gap without."], "caution": "The crystal's structure or ground state is in some doubt; see the notes after the results.", "values": {"largest_longitudinal_e_C_per_m2": 0.31, "largest_longitudinal_d_pC_per_N": 2.2, "largest_shear_d_pC_per_N": 10.2, "size_of_hydrostatic_d_pC_per_N": 0.0, "largest_longitudinal_g_mV_m_per_N": 13.8, "largest_thickness_coupling_k2_percent": 0.2, "largest_shear_thickness_coupling_k2_percent": 1.6, "largest_clamped_film_e31f_C_per_m2": 0.7, "largest_harvesting_figure_GPa": 3.1, "e_C_per_m2": {"e14": 0.16, "e25": 0.7, "e36": -0.06}, "d_pC_per_N": {"d14": 2.3, "d25": 10.2, "d36": -0.8}, "elastic_constants_GPa": {"C11": 269, "C12": 114, "C13": 113, "C22": 262, "C23": 103, "C33": 243, "C44": 70.9, "C55": 68.5, "C66": 75.5}}, "structure": {"cell": {"a": 5.135, "b": 8.94, "c": 9.753}, "sites": [["Lu", "4a", 0.0147, 0.1038, 0.4674], ["Lu", "4a", 0.04, 0.2194, 0.8736], ["W", "4a", 0.0376, 0.4948, 0.3448], ["O", "4a", 0.09, 0.8421, 0.032], ["O", "4a", 0.1778, 0.6381, 0.8182], ["O", "4a", 0.1776, 0.9543, 0.302], ["O", "4a", 0.1975, 0.6412, 0.2345], ["O", "4a", 0.2345, 0.1155, 0.0699], ["O", "4a", 0.2468, 0.5896, 0.4955]], "relaxed_in": "r²SCAN", "starting_structure": "a calculated one from the Alexandria database"}, "ground_state": {"method": "r²SCAN", "program": "dft", "energy_above_hull_meV_per_atom": 25, "magnetic_order": "none"}, "notes_on_the_results": {"notes": ["The longitudinal e is largest in size along (x, y, z) = (0.58, 0.58, 0.58), at +0.31 C/m². Of that, +0.05 comes from the electrons with the atoms held, and +0.26 from the atoms' shifts.", "A plate's most nearly longitudinal thickness vibration has a coupling k² of up to 0.2%, with the plate's normal along (x, y, z) = (0.57, 0.57, 0.60). Along it, the static permittivity with the cell held is 18.1, and the stiffness against stretching is 254 GPa. A shear thickness vibration's k² is up to 1.6%, with the normal along (x, y, z) = (0.71, 0.71, 0.00). Its motion is along (x, y, z) = (0.00, 0.00, 1.00), with an e of 0.43 C/m² in size and a stiffness at zero field of 69.7 GPa. The static permittivity along that normal is 18.6.", "In a film that its substrate holds in the plane, the transverse coefficient e₃₁,f, which is the charge on its faces for a stretch in the plane, is up to 0.70 C/m² in size, with the film's normal along (x, y, z) = (0.22, 0.94, 0.26). With that normal, e₃₁,f is −0.70 C/m² for a stretch along (x, y, z) = (−0.70, −0.03, 0.71), against +0.53 for one across that. Of the −0.70, −0.17 comes from the electrons with the atoms held, and −0.53 from the atoms' shifts. The harvesting figure e₃₁,f²/ε is up to 3.1 GPa, with the normal along (x, y, z) = (0.20, 0.95, 0.25), where the film's relative permittivity is 18.0.", "In size, the largest longitudinal d is 2.2 pC/N, along (x, y, z) = (0.58, 0.58, 0.58). The largest voltage coefficient g of a plate with electrodes on its faces, which is d over the free crystal's permittivity, both along its normal, is 13.8 mV m/N, along (x, y, z) = (0.57, 0.57, 0.59). The largest shear coefficient of any cut is 10.2 pC/N in size, with the field along b, and the shear in the plane normal to the field. The crystal isn't polar, so an equal pressure on all sides gives no polarisation.", "The remaining notes are on the crystal's structure and ground state.", "The crystal lies 25 meV per atom above another structure of this formula, a measured one (COD 7712111) in space group P2/c.", "The ground state's band edges weren't searched for again with spin–orbit coupling, so its gap with that may be too wide."]}, "run_times": {"this_property": ["r²SCAN DFPT Γ-point phonons, permittivity and Born charges with their ground state (36 atoms, 24 k-points, further k-points of its own for the field's response): 3.0 min on 16 vCPUs (AMD EPYC).", "r²SCAN single point with Berry-phase polarisation (36 atoms, 45 k-points): 80 s on 4 vCPUs (Intel Xeon).", "r²SCAN single point with Berry-phase polarisation, 6 runs (36 atoms, 45 k-points): 17 to 26 s each on 16 vCPUs, summing to 2.2 min.", "Together these used 88 vCPU-minutes."]}}